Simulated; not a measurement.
{"property": "charge levels of a point defect", "host": "zinc-blende BAs", "formula": "BAs", "space_group": "F-43m", "defect": "an interstitial H", "symbol": "H_i", "method": "The defects' values and the gaps are calculated by DFT, and not measured. The main ones are the hybrid HSE06's, with r²SCAN's beside them where those were obtained. The program is the DFT code, a plane-wave PAW code, at 420 eV, with one mean-value k-point in each supercell. In every functional the cell is held at r²SCAN's lattice, and the host's sites and the distances between them are r²SCAN's. At each charge r²SCAN relaxed many starts in the small cell (sites, bonds made or broken, spins and random moves), and the best of those in the main cell. HSE06 then relaxed the best few at the charges that might be stable, with further starts where a carrier might settle on one atom. In the main cell the lowest states' energies add r²SCAN's change from that k-point to a 2×2×2 mesh. Charged cells have Kumagai and Oba's correction (Phys. Rev. B 89, 195205), by our own code, with the static permittivity. Band edges are the perfect crystal's in the same functional, a hybrid's from a coarse mesh plus r²SCAN's change to a fine one, and they aren't shifted to the measured gap. As a check of the size, r²SCAN's lowest structures were relaxed again in the large cell. There is no spin–orbit coupling, dispersion term or vibrational energy. Each run's spin is collinear and fixed. Open shells with no net spin were tried only on dangling bonds in a covalent crystal, or where some moments had turned over by themselves. Holes on separate anions were mostly tried only with parallel spins, so their net spin is undecided.", "known_error": "Against 60 measured levels of pairs, most of them in Si and none a deep one in an oxide, this method's HSE06 missed by 0.09 eV on average and by at most 0.42, so close levels or spins may be in the wrong order, and 14 of the 60 came out metastable or at or beyond a band's edge. Against 18 measured binding energies HSE06 missed by 0.21 eV on average and by at most 0.74, nearly always binding too strongly. Other functionals' values weren't checked against measurements. Levels in wide-gap oxides and nitrides are probably less sure, since they move with the share of exact exchange. The large cell moved about 95% of r²SCAN's levels and bindings by 0.09 eV or less, though it tends to move a layered host's further. Searching 61 defects again, with three times the random moves, found a lower state in HSE06 for 5 of them, by 0.2 to 0.5 eV, and at 7 of 183 stable charges.", "definitions": "Each charge has the lowest sites, shape and spin that were found for it, so a level may join states on unlike sites. Levels are thermodynamic. Stable charges, structures and unlabelled values are HSE06's. A level at or just beyond an edge is of a localised state, and may lie inside the real gap, above all where HSE06's is too narrow. Another functional's values are for the same charges, from its own valence band, and may lie outside its own gap. They're left out where no such state was obtained in it, or its lowest isn't counted. A state isn't counted if a carrier has over 30% of its weight spread on the far half of the atoms, so shallow, hydrogen-like levels are missing, and such a donor or acceptor shows as charged across the gap. Nor is one in which the host breaks down at an extreme charge, by joining its anions with more holes than the parts bring or by further atoms leaving their sites, though most that have a milder charge's shape do count, as do most pairs with v_O at +2. Such states weren't searched in full. A state's energy is its cell's less the perfect cell's, with its electrons exchanged at the valence band's top and no reservoir for its atoms. Its nearest atoms are in Å from its middle. An atom's moment is the spin in its share of the cell, which can be a neighbour's dangling bond's. A small v is a vacancy.", "notes_with_values_in_HSE06_unless_they_name_another_method": [], "band_gap_eV": {"HSE06": 1.83, "r2SCAN": 1.38}, "stable_charges_in_HSE06": [1, 0, -1], "charge_transition_levels": [{"transition": "(+1/0)", "above_valence_band_eV": {"HSE06": 0.63, "r2SCAN": 0.33, "r2SCAN_in_the_large_cell": 0.32}, "below_conduction_band_in_HSE06_eV": 1.19}, {"transition": "(0/-1)", "above_valence_band_eV": {"HSE06": 0.97, "r2SCAN": 0.76, "r2SCAN_in_the_large_cell": 0.77}, "below_conduction_band_in_HSE06_eV": 0.85}], "states": [{"method": "HSE06, with r²SCAN's change to the finer mesh in its energy", "charge": 1, "stable_for_fermi_levels_eV": [0.0, 0.63], "net_spin_μB": 0, "structure": "One H lies between the sites, with 1 B at 1.27 Å. Of the host's other atoms, these have drawn apart: B–As from 2.07 to 2.74 Å.", "energy_eV": {"HSE06": -14.146}, "of_which_Kumagai_Oba_correction_eV": 0.153, "nearest_atoms": ["H 0.00 0.00 0.00", "B 1.03 -0.51 0.54", "As -0.54 1.08 -1.06", "As -0.33 -1.61 1.63", "B -1.59 -0.33 -2.09", "B -1.59 2.11 0.35", "As 2.09 -1.57 -0.84", "As 2.09 0.87 1.59"]}, {"method": "HSE06, with r²SCAN's change to the finer mesh in its energy", "charge": 0, "stable_for_fermi_levels_eV": [0.63, 0.97], "net_spin_μB": 1, "structure": "One H lies between the sites, with 1 B at 1.21 Å. Of the host's other atoms, these have drawn apart: B–As from 2.07 to 2.96 Å. Its largest moments, in μB, are 0.39 on As, 0.14 on B and 0.11 on H.", "energy_eV": {"HSE06": -13.512}, "of_which_Kumagai_Oba_correction_eV": 0, "nearest_atoms": ["H 0.00 0.00 0.00", "B -0.70 -0.70 -0.69", "As 1.00 1.00 1.02", "As -1.75 0.68 -1.74", "As 0.68 -1.75 -1.74", "As -1.74 -1.75 0.69", "B 1.97 1.97 -0.47", "B -0.49 1.97 1.98", "B 1.97 -0.49 1.98"], "next_state_found": {"method": "HSE06", "higher_by_eV": {"HSE06": 0.32}, "net_spin_μB": 1, "structure": "One H lies between the sites, with 1 B at 1.27 Å. Its largest moments, in μB, are 0.22 on H and 0.22 on As."}}, {"method": "HSE06, with r²SCAN's change to the finer mesh in its energy", "charge": -1, "stable_for_fermi_levels_eV": [0.97, 1.83], "net_spin_μB": 0, "structure": "One H lies between the sites, with 1 B at 1.20 Å. Of the host's other atoms, these have drawn apart: As–B from 2.07 to 2.78 Å.", "energy_eV": {"HSE06": -12.539}, "of_which_Kumagai_Oba_correction_eV": 0.134, "nearest_atoms": ["H 0.00 0.00 0.00", "B -0.69 -0.69 0.69", "B 1.33 1.33 1.13", "B -1.13 1.33 -1.33", "B 1.33 -1.13 -1.33", "As 0.14 0.14 2.33", "As -2.33 0.14 -0.14", "As 0.14 -2.33 -0.14", "As 2.49 0.09 -0.09", "As 0.09 2.49 -0.09", "As 0.09 0.09 -2.49"], "next_state_found": {"method": "HSE06", "higher_by_eV": {"HSE06": 0.43}, "net_spin_μB": 0, "structure": "One H lies between the sites, with 4 As at 2.02 to 2.04 Å and 3 B at 2.41 to 2.42 Å."}}], "search": {"charges_tried": [-3, -2, -1, 0, 1, 2, 3], "r2SCAN_relaxations_in_the_small_cell": 334, "r2SCAN_relaxations_in_the_main_cell": 27, "HSE06_relaxations": 10}, "host_crystal": {"lattice": "relaxed in r²SCAN", "primitive_cell_Å": ["2.3919 -2.3919 0.0000", "-2.3919 0.0000 -2.3919", "2.3919 2.3919 0.0000"], "atoms_Å": ["B 0.0000 0.0000 0.0000", "As 1.1960 -1.1960 -1.1960"], "static_permittivity_in_r2SCAN_xx_yy_zz": [9.4, 9.4, 9.4], "supercells": {"small": {"atoms": 64, "nearest_image_Å": 9.6}, "main": {"atoms": 216, "nearest_image_Å": 14.4, "matrix": [[-3, 0, 3], [-3, 0, -3], [-3, -6, -3]], "k_point": [0.23, -0.23, -0.25]}, "large": {"atoms": 512, "nearest_image_Å": 19.1}}}, "run_times": ["search of many r²SCAN relaxations, four at a time, in the small cell, 7 runs (65 atoms): 169 to 945 s each on 16 vCPUs (AMD EPYC).", "r²SCAN relaxation, in the main cell, 28 runs: 4 to 11 s each on one H100.", "HSE06 band edges, in the primitive cell (2 atoms): 8 s on 32 vCPUs (AMD EPYC).", "r²SCAN band edges, in the primitive cell, 2 runs (2 atoms): 6 to 22 s each on 32 vCPUs (AMD EPYC).", "HSE06 relaxation, in the main cell, 11 runs: 8 to 23 s each on one H100.", "r²SCAN single point, in the main cell on 2×2×2 k-points, 8 runs: 6 to 10 s each on one H100.", "r²SCAN single point, in the main cell, 3 runs: 4 to 5 s each on one H100.", "r²SCAN relaxation, in the large cell, 4 runs: 9 to 18 s each on one H100."]}